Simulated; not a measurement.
{"formula": "Sc2HfGa9", "space_group": "P4/mmm", "property": "optical response and colour of a metal", "method": {"name": "r²SCAN", "program": "dft", "known_error": "In our tests on 21 metals, its reflectance near 633 nm missed the measured one by 4 percentage points in the median, but by 19 to 28 in copper, TiN and AuAl₂, and in an earlier test by 38 in VN."}, "notes": ["The spectrum is that of independent particles, without local fields or spin–orbit coupling. The free electrons' damping isn't calculated, but taken as 0.1 eV. The transitions between bands are smeared by 0.1 eV, and their lifetimes, which would smooth peaks and dips, are left out.", "A reflectance is a flat surface's at normal incidence, and the colour is that of its mirror reflection in daylight. They and ε are means over polarisations. The film is free-standing and has that mean ε, and the sunlight is AM1.5G. The sphere is far smaller than the wavelength, and a value for a range is a mean over photon energy. The dip is the lowest clear local minimum from 390 to 750 nm, and its place is only rough.", "The lowest plasmon is taken as the first energy at which ε₁ rises through zero with an ε₂ under 2, or under 5 if that zero is sharp. The strongest peak of energy loss can lie far higher. Over 8 eV ε₁ often grazes zero, so the plasmon can be many eV wide, and another zero could have counted. Its energy hasn't been tested against measurement."], "structure": {"cell": {"a": 4.073, "c": 12.206}, "sites": [["Sc", "2g", 0, 0, 0.3321], ["Hf", "1a", 0, 0, 0], ["Ga", "1c", 0.5, 0.5, 0], ["Ga", "2e", 0, 0.5, 0.5], ["Ga", "2h", 0.5, 0.5, 0.3334], ["Ga", "4i", 0, 0.5, 0.1672]], "relaxed_in": "r²SCAN", "starting_structure": "a calculated one from the Alexandria database"}, "values": {"unscreened_plasma_energy_of_free_electrons_eV": 6.28, "polarisation_of_plasmon_and_onset": "none, as they are those of the mean ε", "lowest_plasmon_eV": 14.67, "interband_onset_eV": null, "reflectance_percent": {"450 nm": 67, "550 nm": 65, "633 nm": 63, "650 nm": 63}, "permittivity_at_633_nm": {"ε1": -4.4, "ε2": 31}, "dip_in_reflectance": {"wavelength_nm": 740, "reflectance_percent": 62}, "interband_ε2": {"0.5 eV": 103, "0.75 eV": 34, "1 eV": 23, "1.25 eV": 22, "1.5 eV": 28, "2 eV": 31, "3 eV": 16, "5 eV": 12}, "plasmonic_quality_−ε1/ε2_at_633_nm": 0.14, "colour_CIELAB": {"L*": 84, "a*": -1, "b*": -2, "C*": 2}, "sunlight_absorbed_by_an_opaque_piece_percent": 31, "daylight_through_a_10_nm_film_percent": 13, "width_of_hyperbolic_range_eV": 0.0, "absorption_of_a_small_sphere_in_water_um2_per_um3": {"400 to 700 nm": 10, "700 to 1350 nm": 4.4}, "mean_interband_ε2_from_800_to_2500_nm": 33}, "ground_state": {"method": "r²SCAN", "program": "dft", "energy_above_hull_meV_per_atom": 9, "magnetic_order": "none"}, "notes_on_the_results": {"notes": ["With the transitions between bands, the lowest plasmon lies at 14.67 eV, where the mean ε₁ rises through zero and ε₂, with the free electrons' part, is 0.18.", "Up to 8 eV, the mean ε₂ of the transitions between bands has a local peak of 31 at 2.0 eV. It is already over 1 at 0.3 eV, the lowest energy that is looked at, so no onset is given. A clear window, in which it stays under 1 just above the plasmon, is looked for only where the plasmon lies under 5 eV.", "The absorption of a small sphere of it in water has no strong, clear peak between 0.5 and 5 eV, but rises to 44 μm² per μm³ by 5 eV. The sphere's plasmon needs ε₁ near −3.5 and a small ε₂."]}, "run_times": {"this_property": ["r²SCAN single point with independent-particle optics (12 atoms, 288 k-points, 161 bands, k·p interpolation between the k-points): 99 s on 4 vCPUs (AMD EPYC)."]}}